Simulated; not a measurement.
{"formula": "Cs3As", "space_group": "P6_3cm", "property": "relaxed structure and ground state", "method": {"name": "r²SCAN", "program": "dft", "in_general": "The crystal is relaxed with density functional theory in a plane-wave PAW code, using r²SCAN, a meta-GGA functional, with spin. DFT starts from a learned potential's guess (PET-MAD or PET-OMat) where that lies near the starting structure, and from the starting structure too where the guess goes far. A few collinear magnetic orders are tried wherever a moment survives, and the relaxation keeps the starting symmetry unless such an order lowers it. All this is at 0 K, for perfectly ordered crystals, without zero-point energy, spin–orbit coupling, a Hubbard U or long-range dispersion forces."}, "values": {"volume_Å3_per_atom": 47.81, "density_g_per_cm3": 4.11, "formation_energy_eV_per_atom": -0.418, "cohesive_energy_eV_per_atom": 1.65, "band_gap_eV": 0.32, "least_direct_gap_eV": 0.35, "magnetic_order": "none"}, "structure": {"cell": {"a": 10.851, "c": 11.253}, "sites": [["Cs", "2a", 0, 0, 0], ["Cs", "4b", "1/3", "2/3", 0.1353], ["Cs", "6c", 0.2905, 0, 0.247], ["Cs", "6c", 0.3703, 0, 0.9163], ["As", "6c", 0.3273, 0, 0.5809]], "relaxed_in": "r²SCAN", "starting_structure": "a measured one from the Crystallography Open Database", "before_relaxation": {"space_group": "P6_3cm", "cell": {"a": 10.783, "c": 11.147}, "sites": [["Cs", "2a", 0, 0, 0], ["Cs", "4b", "1/3", "2/3", 0.1258], ["Cs", "6c", 0.2957, 0, 0.2427], ["Cs", "6c", 0.3669, 0, 0.9112], ["As", "6c", 0.3284, 0, 0.5773]]}}, "measured": ["Measured at an unlisted temperature: a = 10.783 Å and c = 11.147 Å (Hirt and Deiseroth, Zeitschrift für Kristallographie - New Crystal Structures 218, 6, 2003; COD 8100296). The relaxed volume is 2.2% larger. In the measured cell, the relaxed fractional coordinates put every atom within 0.06 Å of its measured place."], "notes_on_the_results": {"notes": ["Relaxed Cs₃As: space group P6_3cm, 24 atoms in the primitive cell, 47.81 Å³ per atom, 4.11 g/cm³", "Neighbours: Cs1 has 3 As at 3.67 Å [CsAs₃, with angles of 114°]. Cs2 has 3 As at 3.70 Å [CsAs₃, with angles of 117°]. Cs3 has 3 As (1 at 3.78 and 2 at 3.85 Å) and 1 Cs at 3.82 Å [CsAs₃, with angles of 106 and 121°; 1 more As at 4.55 Å]. Cs4 has 4 As (1 at 3.77, 1 at 3.80 and 2 at 4.23 Å) and 7 Cs at 3.82 to 4.23 Å [CsAs₄ tetrahedron, uneven bonds, angles 93 to 126°]. As has 10 Cs at 3.67 to 4.23 Å.", "Formation energy: −0.418 eV per atom, from bcc Cs (space group Im-3m) and black As (space group Cmce, not its usual form).", "Magnetism: no moments survive from a start with parallel spins.", "Band gap (r²SCAN): 0.32 eV, indirect, from M to Γ. The least direct gap is 0.35 eV, at Γ."]}, "run_times": {"this_calculation": ["r²SCAN single point, 2 runs (24 atoms): 25 s (3×3×3 k-mesh, light settings) and 3.7 min (18 k-points, spin-polarised) on 4 vCPUs.", "r²SCAN single point (24 atoms, 3×3×3 k-mesh, spin-polarised, light settings): 36 s on 16 vCPUs (Intel Xeon).", "r²SCAN relaxation, 2 runs (24 atoms): 53 s (3×3×3 k-mesh, 6 steps) and 58 s (4×4×4 k-mesh, 2 steps) on 16 vCPUs (Intel Xeon).", "r²SCAN single point with band energies, 2 runs (24 atoms, 3×3×3 k-mesh): 47 s (bands at 25 k-points) and 60 s (bands at 39 k-points) on 16 vCPUs (Intel Xeon).", "Together these used 84 vCPU-minutes."]}}